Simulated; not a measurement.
{"title": "SiH₃CH₃(g) → SiH₂CH₃* + H*, at the two atoms of one dimer (bare Ge and bare B) on Ge(001)-2×1", "sort": "dissociative adsorption", "process": "epitaxy on Ge from the vapour, or its doping, pretreatment or contamination", "equation": "SiH₃CH₃(g) → SiH₂CH₃* + H*", "surface": "Ge(001)-2×1: rows of dimers, eight to a cell. It is clean. The site is the two atoms of one dimer (Ge and B), which are bare. In the equation, * marks a group on the surface.", "molecules": ["methylsilane"], "series": [{"series": "dissociative adsorption, as the site's atoms change (reaction: SiH₃CH₃(g) → SiH₂CH₃* + H*; crystal: Ge; face: (001)-2×1; cover of the other sites: none; site: the two atoms of one dimer)", "what_changes": "the site's atoms", "here": "at the two atoms of one dimer (bare Ge and bare B)"}, {"series": "dissociative adsorption, as the reaction changes (crystal: Ge; face: (001)-2×1; cover of the other sites: none; at the two atoms of one dimer (bare Ge and bare B))", "what_changes": "the reaction", "here": "SiH₃CH₃(g) → SiH₂CH₃* + H*"}], "method": {"slab": "The slab has 7 atomic layers, and was built at the bulk's r²SCAN+rVV10 lattice constants. Its lowest two layers are held, as is the underside's ending of H. The top's reconstruction and cover were chosen, and weren't tested against others. For this record DFT relaxed all but the 64 held atoms of the slab's 144 (BGe₁₁₁H₃₂), in a periodic cell of 16.00 by 16.00 Å at 90° (2.56 nm²) that is 27.5 Å high.", "dft": "Plane-wave PAW DFT in our DFT code, with a cutoff of 510 eV (around which the plane waves fade out), the single k-point (0.25, 0.25), Gaussian smearing of 0.02 eV and a dipole correction. Each gas is one molecule in a box, at the same cutoff. Structures were converged on r²SCAN+rVV10's own forces, to 0.03 eV/Å unless a doubt says otherwise, by our optimiser, in which a learned potential only chooses the next point. Each energy is then a single point with a search for lower electronic states, magnetic ones included. The values in HSE06-D3(BJ), rev-vdW-DF2 and RPBE are such single points on r²SCAN+rVV10's structures, and not those methods' own minima or saddles. RPBE has no dispersion term, so can put a state that dispersion binds, as it does a large adsorbed molecule, far too high.", "search": "Paths were searched with the potential PET-MAD (PET-MAD-S 1.6, learned from r²SCAN without spin), with D3(BJ) added. From 2 choices of reacting atoms it relaxed 330 poses with the bonds half made, tried to climb from 59 of them to saddles, and drove the bonds from 46 other starts, and found 24 paths, repeats included. The choices were of these sorts: SiH₂CH₃ goes to the Ge atom and H to the B atom; SiH₂CH₃ goes to the B atom and H to the Ge atom. Some of those tries were on this slab with its other bare atoms of group IV capped by H, since the potential can let them catch the fragments. A saddle from there was only a first guess on the bare slab. 3 of the lowest paths were then tried in DFT. The record gives one that runs downhill from the gas if there is one, and otherwise the lowest, preferring those without side reactions. Each saddle has a negative curvature in DFT, and was followed down on both sides. A lower path, or another reaction altogether, may exist. Any barrier between the gas and the path's start wasn't searched for in DFT.", "zero_point_terms": "They are harmonic, from the vibrations of 14 atoms at and around the reacting bonds, with all the others held. Each is for r²SCAN+rVV10's own states, and needn't suit a method whose value is between others.", "warnings": "The optimiser's points go through the program's interface for dynamics, which can warn of a trajectory's energy whenever the search jumps to an unrelated structure. A real change of electronic state at a given structure shows against its single point, and is then listed as a doubt."}, "known_errors": ["This sort of step missed our check against measurements. Against 3 measured activation energies of hydrides' and HCl's sticking on Si(001) and Ge(001), with zero-point terms added and the lowest of our mechanisms for each, r²SCAN+rVV10 was off by 0.33 eV on average (98% of their mean size), and too low in each. On the same structures the error was 0.26 eV (77%) in HSE06-D3(BJ), 0.21 eV (62%) in rev-vdW-DF2, 0.19 eV (57%) in RPBE. An apparent activation energy of sticking is only a rough measure of the saddle's energy from the gas.", "In 94 random steps of this kind, a second search with two to four times the tries found a path more than 0.1 eV lower, or one with no barrier, in 6, where barriers averaged 1.0 eV. Six slower ones hadn't ended, and neither search can find a mechanism that wasn't among its routes.", "On our structures, mostly of non-metals, VASP's single points repeated 133 of r²SCAN+rVV10's barriers to 0.008 eV on average (1% of their mean size), and 159 reaction energies to 0.012 eV (1%). A finer k-mesh moved such values by under 0.01 eV on average (under 1%), and by 0.17 eV at most.", "Energies are electronic ones, extrapolated to no smearing, with no zero-point, thermal or entropy terms and no spin–orbit coupling. They hold for this slab and coverage, and the slab's size wasn't varied for this case."], "doubts": ["Some of these results are doubtful; see the notes after them."], "reacting_bonds": {"site_and_mechanism": "SiH₂CH₃ goes to the Ge atom and H to the B atom", "bonds_to_form": ["Si145–Ge11", "H150–B12"], "bonds_to_break": ["Si145–H150"]}, "outcome": "One saddle was found on the path.", "values": [{"quantity": "barrier, for a later part of the step", "definition": "The energy of the saddle less that of the path's start.", "eV": {"r²SCAN+rVV10": 0.08, "HSE06-D3(BJ)": 0.15, "rev-vdW-DF2": 0.09, "RPBE": 0.09}, "agreement": "The slab's 3 methods with dispersion span 0.07 eV.", "zero_point_term_to_add_eV": {"r²SCAN+rVV10": -0.01}}, {"quantity": "saddle's energy from the gas, for a later part of the step", "definition": "The energy of the saddle less that of the reactants apart. It's negative where the saddle lies below the gas's level.", "eV": {"r²SCAN+rVV10": -0.58, "HSE06-D3(BJ)": -0.74, "rev-vdW-DF2": -0.45, "RPBE": 0.07}, "agreement": "The slab's 3 methods with dispersion agree on the sign, and span 0.29 eV, or 50% of r²SCAN+rVV10's value. RPBE, without dispersion, has the opposite sign to r²SCAN+rVV10.", "zero_point_term_to_add_eV": {"r²SCAN+rVV10": 0.04}}, {"quantity": "reverse barrier, for a part of the step", "definition": "The energy of the saddle less that of the path's end.", "eV": {"r²SCAN+rVV10": 1.18, "HSE06-D3(BJ)": 1.2, "rev-vdW-DF2": 1.06, "RPBE": 1.15}, "agreement": "The slab's 3 methods with dispersion span 0.14 eV, or 12% of r²SCAN+rVV10's value.", "zero_point_term_to_add_eV": {"r²SCAN+rVV10": -0.03}}, {"quantity": "reaction energy", "definition": "The energy of the path's end less that of the reactants apart. It's negative where the step releases energy. The product is the minimum in which this path ends, and may not be the lowest.", "eV": {"r²SCAN+rVV10": -1.76, "HSE06-D3(BJ)": -1.94, "rev-vdW-DF2": -1.51, "RPBE": -1.08}, "agreement": "The slab's 3 methods with dispersion agree on the sign, and span 0.43 eV, or 24% of r²SCAN+rVV10's value. RPBE, without dispersion, has the same sign as r²SCAN+rVV10.", "zero_point_term_to_add_eV": {"r²SCAN+rVV10": 0.07}}], "rate_constants": {"about": "log₁₀ of rates in s⁻¹ over one saddle at one site, by harmonic transition-state theory. Each takes its method's energies, and r²SCAN+rVV10's quantum vibrations of the atoms that the zero-point terms cover, with those under 50 cm⁻¹ raised to that. The spread is that of the methods with dispersion. It isn't the whole error, since tunnelling, other paths, anharmonic motion and the other atoms' entropy are left out. None is given where a barrier is too low for the theory, or from a molecule that the method binds by under 3kT. They haven't been checked against measurements, and aren't rates of growth or etching.", "tables": [{"of": "From the gas over the saddle. It's for a free site and an ideal gas at 1 Torr, and holds while adsorbed molecules mostly desorb again. None is given where they would mostly fill the site. That saddle is only a later part's, and an earlier one may lie higher.", "rates": [{"celsius": 300, "log10_per_second": {"r²SCAN+rVV10": null, "HSE06-D3(BJ)": null, "rev-vdW-DF2": 4.6, "RPBE": 0.0}}, {"celsius": 400, "log10_per_second": {"r²SCAN+rVV10": null, "HSE06-D3(BJ)": null, "rev-vdW-DF2": 4.2, "RPBE": 0.3}}, {"celsius": 500, "log10_per_second": {"r²SCAN+rVV10": 4.7, "HSE06-D3(BJ)": null, "rev-vdW-DF2": 3.9, "RPBE": 0.5}}]}, {"of": "From the path's start over the saddle. The molecule can desorb instead, so this doesn't rank gases by how readily they react. That saddle is only a later part's, and an earlier one may lie higher.", "rates": [{"celsius": 300, "log10_per_second": {"r²SCAN+rVV10": 11.9, "HSE06-D3(BJ)": 11.3, "rev-vdW-DF2": 11.8, "RPBE": null}, "spread_in_decades": 0.6}, {"celsius": 400, "log10_per_second": {"r²SCAN+rVV10": 12.0, "HSE06-D3(BJ)": 11.5, "rev-vdW-DF2": 12.0, "RPBE": null}, "spread_in_decades": 0.5}, {"celsius": 500, "log10_per_second": {"r²SCAN+rVV10": 12.1, "HSE06-D3(BJ)": 11.7, "rev-vdW-DF2": 12.0, "RPBE": null}, "spread_in_decades": 0.4}]}, {"of": "Backwards from the path's end over the saddle. That saddle is only a later part's, and an earlier one may lie higher.", "rates": [{"celsius": 300, "log10_per_second": {"r²SCAN+rVV10": 2.4, "HSE06-D3(BJ)": 2.1, "rev-vdW-DF2": 3.4, "RPBE": 2.6}, "spread_in_decades": 1.3}, {"celsius": 400, "log10_per_second": {"r²SCAN+rVV10": 3.9, "HSE06-D3(BJ)": 3.7, "rev-vdW-DF2": 4.8, "RPBE": 4.1}, "spread_in_decades": 1.1}, {"celsius": 500, "log10_per_second": {"r²SCAN+rVV10": 5.0, "HSE06-D3(BJ)": 4.8, "rev-vdW-DF2": 5.8, "RPBE": 5.2}, "spread_in_decades": 1.0}]}]}, "notes": ["In the potential, 1 of the 24 paths that were found reached the product with no saddle."], "states": {"about": "All of these are r²SCAN+rVV10's, unless a key names another method. An atom's number is its place in the cell, and a bonded neighbour is any atom within about 1.3 times the sum of the covalent radii, which at a saddle can be a mere contact. Energies count from the surface before the step, with any arriving gas far away. An imaginary wavenumber is from DFT's curvature along a direction that the optimiser's model gave, so its size is a lower limit. Stiff vibrations are the harmonic ones above 1300 cm⁻¹, of the atoms around the reacting bonds alone. Bader's charges are left out where their basins were doubtful, and on a slab with covalent bonds between like atoms, where their signs can mislead. Löwdin's are on another scale, and are too positive by the electrons that their orbitals miss, as their mean shows. Atoms' moments are Hirshfeld's. A slab's gap and edges are those of the whole thin slab at its k-points, surface states and underside included, so they aren't the material's own. Those points omit Γ, so they can overstate even the slab's gap, and serve only to compare states. Where a molecule has no bound empty level, its LUMO is a state of its box. The dipole is the whole cell's, and is positive where its positive end is on top.", "in_order": [{"state": "the surface before the step", "is": "a minimum", "bonded_neighbours_Å": {"Ge11": "B12 2.05, Ge23 2.45, Ge27 2.45", "B12": "Ge11 2.05, Ge28 2.06, Ge24 2.06"}, "loewdin_charges_e": {"Ge11": 0.2, "B12": -0.42, "mean of all atoms": 0.03}, "moments_muB": {"cell": 1.0, "Ge11": 0.34, "B12": 0.18}, "gap_eV": {"r²SCAN+rVV10": 0.49, "HSE06-D3(BJ)": 0.75}, "band_edges_from_the_vacuum_eV": {"r²SCAN+rVV10": {"highest_filled": -4.86, "lowest_empty": -4.37}, "HSE06-D3(BJ)": {"highest_filled": -4.89, "lowest_empty": -4.14}}, "dipole_e_Å": -0.07}, {"state": "the arriving gas", "is": "a molecule of SiCH₆", "lengths_Å": {"Si145–H150": 1.48}, "stiff_vibrations_per_cm": [1457, 1458, 2216, 2217, 2221, 3039, 3117, 3118], "bonded_neighbours_Å": {"Si145": "H152 1.48, H151 1.48, H150 1.48, C146 1.87", "H150": "Si145 1.48"}, "loewdin_charges_e": {"Si145": 0.74, "H150": -0.1, "mean of all atoms": 0.04}, "homo_lumo_gap_eV": {"r²SCAN+rVV10": 8.06, "HSE06-D3(BJ)": 8.33}}, {"state": "the path's start", "is": "a minimum", "energy_eV": -0.67, "lengths_Å": {"Si145–Ge11": 2.97, "H150–B12": 1.25, "Si145–H150": 1.8}, "stiff_vibrations_per_cm": [1444, 1447, 2159, 2209, 2273, 3019, 3099, 3103], "bonded_neighbours_Å": {"Ge11": "B12 2.22, Ge23 2.48, Ge27 2.49, Si145 2.97", "B12": "H150 1.25, Ge28 2.13, Ge24 2.17, Ge11 2.22, Si145 2.14", "Si145": "H151 1.48, H152 1.49, H150 1.80, C146 1.87, B12 2.14, Ge11 2.97", "H150": "B12 1.25, Si145 1.80"}, "loewdin_charges_e": {"Ge11": 0.12, "B12": -0.67, "Si145": 0.86, "H150": 0.15, "mean of all atoms": 0.03}, "moments_muB": {"cell": 1.0, "Ge11": 0.5}, "gap_eV": {"r²SCAN+rVV10": 0.43, "HSE06-D3(BJ)": 0.76}, "dipole_e_Å": 0.11, "other_bonds_since_the_reactants": "B12–Si145 formed"}, {"state": "the saddle", "is": "a saddle", "energy_eV": -0.58, "lengths_Å": {"Si145–Ge11": 2.63, "H150–B12": 1.22, "Si145–H150": 1.93}, "angles_deg": {"H150–Si145–Ge11": 83, "Si145–H150–B12": 89}, "imaginary_wavenumber_per_cm": 73, "stiff_vibrations_per_cm": [1440, 1442, 2097, 2218, 2411, 3023, 3099, 3113], "bonded_neighbours_Å": {"Ge11": "B12 2.22, Ge27 2.46, Ge23 2.47, Si145 2.63", "B12": "H150 1.22, Ge28 2.12, Ge24 2.17, Ge11 2.22, Si145 2.27", "Si145": "H151 1.48, H152 1.50, C146 1.87, B12 2.27, Ge11 2.63", "H150": "B12 1.22"}, "loewdin_charges_e": {"Ge11": 0.14, "B12": -0.63, "Si145": 0.81, "H150": 0.12, "mean of all atoms": 0.03}, "moments_muB": {"cell": 1.0, "Ge11": 0.39}, "gap_eV": {"r²SCAN+rVV10": 0.36, "HSE06-D3(BJ)": 0.65}, "dipole_e_Å": 0.12}, {"state": "the path's end", "is": "a minimum", "energy_eV": -1.76, "lengths_Å": {"Si145–Ge11": 2.38, "H150–B12": 1.2, "Si145–H150": 3.6}, "stiff_vibrations_per_cm": [1451, 1453, 2179, 2188, 2521, 3025, 3100, 3109], "bonded_neighbours_Å": {"Ge11": "B12 2.15, Si145 2.38, Ge27 2.47, Ge23 2.48", "B12": "H150 1.20, Ge28 2.11, Ge24 2.12, Ge11 2.15", "Si145": "H151 1.49, H152 1.49, C146 1.87, Ge11 2.38", "H150": "B12 1.20"}, "loewdin_charges_e": {"Ge11": 0.1, "B12": -0.6, "Si145": 0.62, "H150": 0.08, "mean of all atoms": 0.03}, "moments_muB": {"cell": 1.0, "Ge15": 0.43}, "gap_eV": {"r²SCAN+rVV10": 0.52, "HSE06-D3(BJ)": 0.81}, "dipole_e_Å": 0.02}]}, "structures": {"about": "Positions in Å of the reacting groups and the atoms that hold them, with the vacuum along +z. The slab is periodic in its plane, so two bonded atoms may be printed a cell apart. The minima and saddles are r²SCAN+rVV10's.", "the path's start": "Ge11 8.99 7.94 15.20; B12 11.20 8.03 15.04; Ge23 8.13 5.88 14.11; Ge24 11.80 6.21 14.02; Ge27 8.17 10.04 14.15; Ge28 11.88 9.80 14.07; Si145 11.17 8.70 17.07; C146 12.84 9.30 17.64; H147 12.76 9.72 18.65; H148 13.57 8.49 17.67; H149 13.24 10.08 16.99; H150 11.96 7.57 15.92; H151 10.70 7.59 17.94; H152 10.20 9.82 17.13", "the saddle": "Ge11 8.98 7.97 15.02; B12 11.19 8.04 15.07; Ge23 8.14 5.84 14.09; Ge24 11.79 6.22 14.06; Ge27 8.15 10.10 14.10; Ge28 11.85 9.81 14.09; Si145 10.43 8.44 17.17; C146 11.78 9.50 17.92; H147 11.53 9.66 18.97; H148 12.76 9.04 17.85; H149 11.83 10.48 17.44; H150 11.87 7.80 16.05; H151 10.38 7.09 17.79; H152 9.17 9.18 17.49", "the path's end": "Ge11 9.06 7.95 15.30; B12 11.21 7.98 15.16; Ge23 8.16 5.97 14.13; Ge24 11.85 6.25 14.13; Ge27 8.10 9.89 14.09; Ge28 11.88 9.69 14.13; Si145 8.30 8.02 17.55; C146 9.08 9.46 18.46; H147 8.80 9.46 19.52; H148 10.17 9.41 18.40; H149 8.76 10.42 18.03; H150 11.67 7.99 16.27; H151 8.68 6.74 18.20; H152 6.81 8.13 17.57"}, "notes_on_the_results": {"doubts": ["At the path's start Si145–H150 parted already. No saddle was located for that, and one may lie higher.", "Another proposed path, which might be lower, came to nothing in DFT. It reacted in another way first.", "One of the potential's lowest adsorbed complexes reacted as DFT relaxed it, by this step or another, so there may be a way with no barrier, or a deeper well before the saddle.", "At the saddle none of the step's own bonds is clearly forming or breaking: each is either well beyond a bond's length or little changed by the unstable mode, in which H152 moves most. So it's either a very loose saddle or that of another motion on the way, such as a group's turning. Values that rest on it are this path's, and a better path may lie lower."]}, "run_times": ["relaxations with the learned potential PET-MAD and D3(BJ) (144 atoms): 30 s on 8 vCPUs (Intel Xeon).", "a run of our DFT code that needed more memory, 2 runs (144 atoms): 340 to 517 s each on 16 vCPUs (AMD EPYC).", "r²SCAN+rVV10 relaxation in our DFT code, with the learned potential PET-MAD choosing the steps, 2 runs (144 atoms): 231 to 290 s each on 32 vCPUs (AMD EPYC).", "r²SCAN+rVV10 single point in our DFT code, with a search for lower electronic states, 9 runs (144 to 152 atoms): 245 to 2,141 s each on 16 vCPUs (AMD EPYC, Intel Xeon).", "search for the step's paths with the learned potential PET-MAD and D3(BJ), 3 runs (152 to 166 atoms): 2,287 to 10,760 s each on 16 vCPUs (AMD EPYC).", "r²SCAN+rVV10 relaxation in our DFT code, with the learned potential PET-MAD choosing the steps, 4 runs (144 to 152 atoms): 434 to 873 s each on 16 vCPUs (AMD EPYC).", "r²SCAN+rVV10 relaxation of a molecule in our DFT code, with the learned potential PET-MAD choosing the steps (8 atoms): 19 s on 8 vCPUs (AMD EPYC).", "r²SCAN+rVV10 single point of a molecule in our DFT code, with a search for lower electronic states (8 atoms): 18 s on 8 vCPUs (AMD EPYC).", "r²SCAN+rVV10 search for saddles and their ends in our DFT code, with the learned potential PET-MAD choosing the steps (152 atoms): 29,441 s on 16 vCPUs (AMD EPYC).", "rev-vdW-DF2 single point of a molecule in our DFT code, with a search for lower electronic states (8 atoms): 14 s on 8 vCPUs (AMD EPYC).", "RPBE single point of a molecule in our DFT code, with a search for lower electronic states (8 atoms): 9 s on 8 vCPUs (AMD EPYC).", "HSE06-D3(BJ) single point of a molecule in our DFT code, with a search for lower electronic states (8 atoms): 14 s on 8 vCPUs (AMD EPYC).", "rev-vdW-DF2 single point in our DFT code, with a search for lower electronic states (144 atoms): 283 s on 16 vCPUs (AMD EPYC).", "RPBE single point in our DFT code, with a search for lower electronic states (144 atoms): 278 s on 16 vCPUs (AMD EPYC).", "HSE06-D3(BJ) single point in our DFT code, with a search for lower electronic states (144 atoms): 37 s on one H200.", "rev-vdW-DF2 single points on 3 structures in our DFT code, with a search for lower electronic states (152 atoms): 955 s on 16 vCPUs (AMD EPYC).", "RPBE single points on 3 structures in our DFT code, with a search for lower electronic states (152 atoms): 2,713 s on 16 vCPUs (Intel Xeon).", "HSE06-D3(BJ) single points on 3 structures in our DFT code, with a search for lower electronic states (152 atoms): 4,775 s on 32 vCPUs (Intel Xeon).", "r²SCAN+rVV10 force constants by finite differences in our DFT code, 4 runs (144 to 152 atoms): 2,102 to 13,702 s each on 16 vCPUs (AMD EPYC, Intel Xeon).", "r²SCAN+rVV10 force constants by finite differences in our DFT code (8 atoms): 98 s on 8 vCPUs (AMD EPYC)."]}